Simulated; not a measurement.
{"formula": "MnCu4Zn", "space_group": "C2/m", "property": "magnetocrystalline anisotropy and orbital moments", "method": {"name": "r²SCAN with spin–orbit coupling, in the projected form, by second variation, summed by tetrahedra", "program": "dft", "known_error": "On 20 ferromagnetic metals in our tests, given their measured structures and orders, it had the measured easy direction for 16 and the anisotropy constant within a factor of two for 10, but another order can reverse its sign. r²SCAN has no unique form for spins that can tilt. On 60 random magnets with small cells, in the DFT code but with smearing, older PAW data and coarser k-meshes, the spin–orbit part in its multicollinear form, which we trust less, differed from the projected form's by a median of 21%, and had the other sign for 6. In the projected form, second variation came within 10% of self-consistent runs for 56 of the 58 of those that had both."}, "notes": ["In the calculated order, spins are opposed in all of the Mn–Mn pairs at 4.40 Å and in none at 4.43 Å. The real crystal's pattern can be another.", "The anisotropy is for 0 K, and includes the dipolar energy. We haven't tested the orbital moments against measurements.", "An element's sites are numbered as they come in the structure.", "The remaining notes are on the crystal's structure and ground state.", "r²SCAN can give a metal moments that are too large, or that the real one lacks, and can choose the wrong order."], "caution": "Some of these results are doubtful; see the notes after them.", "structure": {"cell": {"a": 4.427, "b": 7.879, "c": 4.396, "beta": 105.71}, "sites": [["Mn", "2a", 0, 0, 0], ["Cu", "4g", 0, 0.3322, 0], ["Cu", "4h", 0, 0.1704, 0.5], ["Zn", "2d", 0, 0.5, 0.5]], "relaxed_in": "r²SCAN", "starting_structure": "a calculated one from the Alexandria database"}, "values": {"anisotropy_constant_MJ_per_m3": 0.0079, "anisotropy_energy_meV_per_magnetic_atom": 0.0036, "easy_axis": "b", "hard_axis": "[0.30 0 1]", "direction_is_clear_of_the_k_point_error": true, "orbital_moments_μB": {"spins along b": {"Mn": 0.011, "Cu1": 0.005}, "spins along [1 0 −0.03]": {"Mn": 0.01, "Cu1": 0.006}}}, "ground_state": {"method": "r²SCAN", "program": "dft", "energy_above_hull_meV_per_atom": 33, "magnetic_order": "antiferromagnetic"}, "notes_on_the_results": {"notes": ["Spin–orbit coupling is added to the collinear state by second variation. In r²SCAN the spin moments within atomic spheres are Mn ±3.81, Cu1 ±0.06 μB.", "The easiest direction is b. Spins along [1 0 −0.03] cost 0.0036 meV per magnetic atom more, and along [0.30 0 1], the hardest, 0.0832. The barrier between the first two is K = 0.0079 MJ/m³, to within about 0.0035 from the k-points and how they are summed.", "In meV per magnetic atom, the energy along [1 0 −0.03] less that along b is made of +0.0016 from spin–orbit coupling in second variation with smearing, +0.0002 from removing the smearing and +0.0019 from the dipolar fields between the atoms (without a sample's shape). Half the change in each element's spin–orbit energy is Mn −0.0310, Cu +0.0444, Zn −0.0119. That splits what two elements cause together equally between them, and would add up to the first part if second order were exact.", "Orbital moments are means over a site's atoms, projected on orthogonalised (Löwdin) atomic orbitals, in second variation, and positive where parallel to the atom's spin.", "The elements' parts nearly cancel, so second variation may be far off a self-consistent result.", "The dipolar part is summed over the spin density of the run without spin–orbit coupling. It leaves out each atom's field on itself, taking an atom to be all the points that lie nearest to it. With touching spheres as the atoms, it would be +0.0018 meV per magnetic atom, in place of +0.0019.", "In its projected form, r²SCAN sees the spin density only along the direction that is being tested, so a tilt of the spins away from that direction has no exchange field.", "The finest k-mesh has 2,400 points. The directions' energies are summed on it by tetrahedra, which have no smearing but converge more slowly with the k-mesh. The density, the spin and orbital moments and the elements' shares have a Gaussian smearing of 0.1 eV. The PAW data and the cutoff, of 528 eV, are the defaults of the DFT code."]}, "run_times": {"this_property": ["r²SCAN single point (12 atoms, 300 k-points, spin-polarised): 33 s on 8 vCPUs (Intel Xeon).", "NumPy and SciPy, dipolar sum over the spin density: 5 s on 8 vCPUs (Intel Xeon).", "r²SCAN single point with force-theorem magnetic anisotropy, continued from the converged state (12 atoms, 300 k-points, 2,400-point k-mesh for the non-self-consistent bands, spin-polarised): 7.0 min on 8 vCPUs (Intel Xeon).", "Together these used 61 vCPU-minutes."]}}